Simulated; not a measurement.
{"formula": "CrCo2ZnC", "space_group": "P4/mmm", "property": "relaxed structure and formation energy", "method": {"name": "r²SCAN", "program": "dft", "known_error": "On magnetic metals in our tests, it missed measured formation enthalpies by 0.08 eV per atom and volumes by 2% on average. Its competing phases and elements may have used any of our builds. Put on one zero, their energies agreed within 0.13 meV per atom in nine of ten, but about one magnetic run in fifty ended in another state."}, "notes": ["A learned potential took the relaxation's first steps, and DFT finished it. No distortion of lower symmetry was looked for, except any that an order of spins or orbitals brings, so the crystal may be unstable against one.", "The hull is built from a list of measured and predicted phases of these elements, in the same method. Most of those were relaxed by a learned potential and then loosely by DFT, which in a few left the potential's cell as it was.", "In our tests the cohesive energies of 22 transition metals missed by 0.4 eV per atom on average, and a compound carries its elements' errors in proportion.", "The states at the Fermi level are averaged over about 0.1 eV.", "Our list of phases has no other structure of this formula, so none was compared.", "r²SCAN puts the magnetic metals Cr, Fe and Co too low in energy beside many of their compounds, so one that has been made can seem unstable, most of all where that element is among its competing phases. In our tests, the formation energies of CoSb, Co₂P, Zr₂Co, HfCo₂, FeGe, FeSi and Cr₃Si lay about 0.1 to 0.2 eV per atom above measured ones, but those of Pt's alloys with Cr or Fe (CrPt₃, FePt, FePt₃ and Fe₃Pt) lay about as far below.", "r²SCAN can give a metal moments that are too large, or that the real one lacks, and can choose the wrong order."], "values": {"formation_energy_eV_per_atom": 0.076, "energy_above_hull_meV_per_atom": 111, "cohesive_energy_eV_per_atom": 4.33, "band_gap_eV": 0.0, "states_at_fermi_level_per_eV_per_atom": 0.69, "unenhanced_sommerfeld_coefficient_mJ_per_K2_per_mol_of_atoms": 1.62, "density_g_per_cm3": 7.52, "volume_Å3_per_atom": 10.92, "magnetic_order": "ferromagnetic", "kind_of_order_is_decided_in_this_method": true, "net_moment_μB_per_formula_unit": 4.45, "dimensions_of_bonding": 3, "is_polar": false, "nearest_neighbours_Å": {"Co–C": 1.88, "Cr–C": 1.93, "Cr–Zn": 2.66}, "neighbours": {"Cr": "2 C at 1.93 Å (180° apart), 4 Zn at 2.66 Å and 8 Co at 2.69 Å", "Co": "2 C at 1.88 Å (180° apart), 4 Co at 2.66 Å, 4 Cr at 2.69 Å and 4 Zn at 2.69 Å", "Zn": "4 Cr at 2.66 Å and 8 Co at 2.69 Å [cuboctahedron]", "C": "4 Co at 1.88 Å and 2 Cr at 1.93 Å [CCo₄Cr₂ octahedron]"}, "shortest_distances_of_other_pairs_Å": {"Cr–Cr": 3.76, "Zn–Zn": 3.76}, "lowest_mixture_of_other_formulas": [{"formula": "Co", "share_of_atoms": 0.4}, {"formula": "CrZn2", "space_group": "P6_3/mmc", "share_of_atoms": 0.3, "formation_energy_eV_per_atom": -0.114, "structure_is_by_analogy": true}, {"formula": "Cr3C2", "space_group": "Pnma", "share_of_atoms": 0.167, "formation_energy_eV_per_atom": -0.004, "structure_is_from": "the Materials Project"}, {"formula": "C", "share_of_atoms": 0.133}], "energy_above_that_mixture_meV_per_atom": 111}, "structure": {"cell": {"a": 3.764, "c": 3.853}, "sites": [["Cr", "1a", 0, 0, 0], ["Co", "2e", 0, 0.5, 0.5], ["Zn", "1c", 0.5, 0.5, 0], ["C", "1b", 0, 0, 0.5]], "relaxed_in": "r²SCAN", "before_relaxation": {"source": "a calculated one from the Alexandria database", "space_group": "P4/mmm", "cell": {"a": 3.779, "c": 3.877}, "sites": [["Cr", "1a", 0, 0, 0], ["Co", "2e", 0, 0.5, 0.5], ["Zn", "1c", 0.5, 0.5, 0], ["C", "1b", 0, 0, 0.5]]}}, "notes_on_the_results": {"notes": ["The formation energy is relative to antiferromagnetic bcc Cr, ferromagnetic fcc Co (lower in r²SCAN than its usual form), hcp Zn and graphite."]}, "run_times": {"relaxation_and_ground_state": ["The learned potential PET-OMat, first guess at the structure, which DFT may not use (5 atoms): 8 s on 4 vCPUs (Intel Xeon).", "r²SCAN single point, 20 runs: from 5 s (5 atoms, 810 k-points, light settings) to 24 s (10 atoms, 432 k-points, spin-polarised, light settings) on 4 vCPUs, summing to 4.4 min.", "r²SCAN single point, 4 runs (10 atoms, spin-polarised): from 7 s (7×7×7 k-mesh, light settings) to 14 s (432 k-points, light settings) on 16 vCPUs, summing to 40 s.", "r²SCAN relaxation (5 atoms, 686 k-points, spin-polarised, 6 steps): 17 s on 4 vCPUs (Intel Xeon).", "r²SCAN relaxation, 2 runs (10 atoms, 7×7×7 k-mesh, spin-polarised): 17 s (8 steps) and 20 s (7 steps) on 16 vCPUs.", "r²SCAN single point with band energies (5 atoms, 1,600 k-points, bands at 354 k-points, spin-polarised): 13 s on 16 vCPUs (Intel Xeon).", "Together these used 43 vCPU-minutes."]}}